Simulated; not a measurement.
{"formula": "Nd2Ti2O5S2", "space_group": "I4/mmm", "property": "self-trapping of a carrier as a small polaron", "of": {"carrier": "hole"}, "method": {"name": "r²SCAN supercell at one k-point, searched from several distortions in PBEsol, with the carrier's self-interaction avoided by taking its energy from an orbital of the distorted, neutral cell and its forces from a run with a twentieth of it, and corrected for the cell's size", "program": "VASP 6.6.1, with our DFT code for the permittivities, and pydefect 0.10.1 for the correction", "known_error": "In 34 cases in oxides and halides, of which only three were free holes, it agreed with measurement on whether a carrier traps itself."}, "notes": ["Only a few of the crystal's bonds and sites were distorted, so a trap elsewhere isn't ruled out.", "The remaining notes are on the crystal's structure and ground state.", "Nd is calculated as trivalent, with its 4f electrons held in the core, so their moment and levels are left out. Its PAW file is pslibrary's, regenerated with an added f projector that was set by agreement with VASP.", "The gap in r²SCAN is typically 20 to 30% too narrow, by our tests."], "caution": "Some of these results are doubtful; see the notes after them.", "values": {"trapping_energy_eV": 0.0}, "structure": {"cell": {"a": 3.847, "c": 23.306}, "sites": [["Nd", "4e", 0, 0, 0.3349], ["Ti", "4e", 0, 0, 0.0769], ["O", "2a", 0, 0, 0], ["O", "8g", 0, 0.5, 0.0958], ["S", "4e", 0, 0, 0.2032]], "relaxed_in": "r²SCAN", "starting_structure": "a measured one from the Crystallography Open Database"}, "ground_state": {"method": "r²SCAN", "program": "our DFT code", "energy_above_hull_meV_per_atom": 0, "magnetic_order_without_4f_moments": "none"}, "notes_on_the_results": {"notes": ["The supercell has 99 atoms, and its images lie 11.5 Å apart. In that cell, at one mean-value k-point, away from Γ, VASP relaxed five starting distortions with PBEsol, and then with r²SCAN the two lowest that stayed localised and the likeliest that didn't. In r²SCAN, at that k-point, the undistorted cell's highest filled orbital is 84% on S, 9% on Nd and 7% on O, counting only what lies within spheres about the atoms.", "No self-trapped hole was found. Held on a pair of S that were 3.49 Å apart, it costs 0.06 eV more than a free hole at the valence-band top, and is on the verge of spreading out. So the trapping energy is given as 0, though that cost is within this method's error. A large polaron, wider than the cell, isn't ruled out.", "A starting distortion around a single atom was calculated for S and O, and for no other element. The 4f shell of Nd is frozen, so the hole can't go into it here. If it does in the real crystal, it is trapped more deeply."]}, "run_times": {"this_property": ["Our DFT code, r²SCAN single point (11 atoms, 49 k-points): 8 s on 4 vCPUs (Intel Xeon).", "Our DFT code, r²SCAN DFPT Γ-point phonons, permittivity and Born charges with their ground state (11 atoms, 128 k-points, 512-point k-mesh for the field's response in a reduced basis, 1,536-point k-mesh for the sum of the electric susceptibility): 11 min on 16 vCPUs (AMD EPYC).", "pydefect, finite-size charge corrections, 5 runs: 4 to 13 s each on 4 vCPUs (AMD EPYC), summing to 31 s."]}}